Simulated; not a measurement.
{"formula": "CuIn5Te8", "space_group": "C2", "property": "effective masses", "method": {"name": "r²SCAN+rVV10 without spin–orbit coupling or phonons, as the bare bands' conductivity masses, averaged over each edge's carriers at 300 K", "program": "The DFT code and BoltzTraP2 26.3.1", "known_error": "In our tests against HSE06 with spin–orbit coupling, r²SCAN's mean masses were 8% off for the electrons of 12 semiconductors and 13% off for the holes of nine, which were mostly too light."}, "notes": ["A carrier's mass is the harmonic mean over directions.", "The distance to the next band is the least at one k-point, among the states within 0.1 eV of the edge.", "Spin–orbit coupling on its heavy atoms can change the masses markedly.", "The remaining notes are on the crystal's structure and ground state.", "r²SCAN+rVV10 puts Cu's and Ag's filled d levels too high, so such a compound's gap is typically 0.6 to 1.1 eV too narrow, and can close.", "With spin–orbit coupling a gap in r²SCAN+rVV10 is usually too narrow, so it needn't be nearer the real one than the gap without."], "caution": "The crystal's structure or ground state is in some doubt; see the notes after the results.", "structure": {"cell": {"a": 8.762, "b": 12.396, "c": 8.753, "beta": 90.08}, "sites": [["Cu", "2a", 0, 0, 0], ["In", "2a", 0, 0.4883, 0], ["In", "2b", 0, 0.0085, 0.5], ["In", "2b", 0, 0.498, 0.5], ["In", "4c", 0.2384, 0.2486, 0.7585], ["Te", "4c", 0.0242, 0.6371, 0.7525], ["Te", "4c", 0.0275, 0.1271, 0.2319], ["Te", "4c", 0.2306, 0.8715, 0.9768], ["Te", "4c", 0.2476, 0.8598, 0.5271]], "relaxed_in": "r²SCAN+rVV10", "starting_structure": "a calculated one from the Materials Project"}, "values": {"electron_mass_mₑ": 0.16, "electron_masses_by_direction_mₑ": {"at 13° from c": 0.15, "at 13° from the normal to the bc plane": 0.16, "along b": 0.18}, "electron_density_of_states_mass_mₑ": 0.15, "effective_density_of_conduction_states_at_300_K_per_cm3": 1.5e+18, "conduction_bottom_at": "Γ", "distance_to_the_next_conduction_band_eV": 0.52, "hole_mass_mₑ": 0.55, "hole_masses_by_direction_mₑ": {"along a": 0.27, "along b": 0.72, "along c": 2.7}, "hole_density_of_states_mass_mₑ": 0.94, "effective_density_of_valence_states_at_300_K_per_cm3": 2.3e+19, "valence_top_at": "Γ", "distance_to_the_next_valence_band_eV": 0.01}, "ground_state": {"method": "r²SCAN+rVV10", "program": "dft", "energy_above_hull_meV_per_atom": 0, "magnetic_order": "none"}, "notes_on_the_results": {"notes": ["The remaining notes are on the crystal's structure and ground state.", "Only estimates put some other structures of this formula higher, so one may still be lower. They rest partly on a stored DFT result in the DFT code's r²SCAN, shifted by a fit to the scale of the DFT code's r²SCAN+rVV10, and partly on a structure that a learned potential relaxed, and DFT didn't."]}, "run_times": {"this_property": ["r²SCAN+rVV10 single point with band energies, 6 runs (14 atoms, 48 k-points): from 21 s (bands at 44 k-points) to 80 s (bands at 320 k-points) on 16 vCPUs (AMD EPYC), summing to 6.1 min.", "BoltzTraP2, band interpolation and Boltzmann transport (14 atoms, 4 bands, 792 irreducible k-points): 18 s on 4 vCPUs (AMD EPYC).", "Together these used 99 vCPU-minutes."]}}